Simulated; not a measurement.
{"formula": "TlIn2F7", "space_group": "Cmmm", "property": "electric field gradients and quadrupole couplings", "method": {"name": "r²SCAN", "program": "dft", "known_error": "In our tests on 74 crystals, 83 quadrupole couplings of various elements lay typically 10% from the measured ones, and within 25% four times in five, though small ones can be far off."}, "notes": ["The gradients are for atoms at rest. Vzz is the tensor's principal value of largest size. A coupling is the size of eQVzz/h, for the isotope's tabulated quadrupole moment Q (Stone, IAEA, INDC(NDS)-0833, 2021). A site's number counts its element's sites in the structure's order.", "Spin–orbit coupling is left out, which can move the gradients at and beside Tl and In. In our tests it moved some heavy elements' by next to nothing, and Bi's in Bi₂Se₃ by over half.", "We haven't compared a gradient at Tl with measurement, so the known error doesn't cover it.", "The remaining notes are on the crystal's structure and ground state.", "Without spin–orbit coupling, the gap in r²SCAN of a halide of Tl or Pb is typically about 10% too narrow."], "caution": "Some of these results are doubtful; see the notes after them.", "structure": {"cell": {"a": 6.678, "b": 10.991, "c": 4.168}, "sites": [["Tl", "2a", 0, 0, 0], ["In", "4j", 0, 0.308, 0.5], ["F", "2c", 0.5, 0, 0.5], ["F", "4i", 0, 0.2983, 0], ["F", "8q", 0.1889, 0.1453, 0.5]], "relaxed_in": "r²SCAN", "starting_structure": "a calculated one from the Alexandria database"}, "values": {"sites": {"Tl": {"Vzz_1e21_V_per_m2": -6.61, "asymmetry": 0.75}, "In": {"Vzz_1e21_V_per_m2": 2.58, "asymmetry": 0.86, "Vzz_axis": "along c (towards a neighbouring F)", "isotope": "115In", "quadrupole_coupling_size_MHz": 48.1, "highest_NQR_line_MHz": 7.51}, "F1": {"Vzz_1e21_V_per_m2": 13.7, "asymmetry": 0.3}, "F2": {"Vzz_1e21_V_per_m2": 12.9, "asymmetry": 0.05}, "F3": {"Vzz_1e21_V_per_m2": 5.9, "asymmetry": 0.52}}}, "ground_state": {"method": "r²SCAN", "program": "dft", "energy_above_hull_meV_per_atom": 0, "magnetic_order": "none"}, "notes_on_the_results": {"notes": ["By Löwdin's projections, In's p orbital along the axis of Vzz holds 0.31 electrons, and the two across it 0.33 each on average. These counts move charge from anions to cations, so they compare only between sites with like neighbours, and to about 0.03 electron. In our tests an imbalance of under 0.2 electron followed the gradient poorly.", "Where the asymmetry is near 1, Vzz's sign and axis say little."]}, "run_times": {"this_property": ["r²SCAN single point with electric field gradients (10 atoms, 240 k-points): 15 s on 4 vCPUs (Intel Xeon).", "r²SCAN single point (10 atoms, 240 k-points): 20 s on 4 vCPUs (Intel Xeon).", "Together these used 2.3 vCPU-minutes."]}}